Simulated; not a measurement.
{"formula": "Ca3Ni6P5", "space_group": "Pmmn", "property": "orbital make-up of the electronic states", "method": {"name": "r²SCAN, with Löwdin's projections of the states", "program": "our DFT code", "known_error": "In our tests on 61 crystals, our DFT code and VASP agreed within 0.05 eV on a centre and 1 point on a share nine times in ten, but another choice of orbitals often changes a share by 10 to 60% of itself, and typically moves a centre by 0.1 eV, or by 0.3 for an early metal's d and 0.7 for a metal's p."}, "notes": ["Our DFT code projects the states on free atoms' orbitals, made orthogonal by Löwdin's method, and our own script averages over energy, so counts and shares are approximate.", "A shell's centre is the mean energy of the middle 80% of its filled states, over all its element's atoms, and its marks are the means around their 10% and 90% points. Its count includes its share of the bonds, so a formally empty shell has one too.", "Energies are from the Fermi level, and states are counted down to −12 eV, or −17 for P 3p. A shell may have gaps between its marks, so its centre is a mean and needn't be a level. Weight in a distant band can pull a mark far out, and the centre too.", "Densities of states are of both spins, and are converged to about 5%, except beside narrow peaks and in dips. Those at the Fermi level are averaged over about 0.1 eV, so beside a steep edge they take in its tail.", "The rest of the states lies in shells that aren't named, such as most elements' outer s, or in no orbital, as between the atoms. Most metals' empty p shells aren't projected on, so their neighbours' counts and shares take in part of that weight.", "The empty d shell of Ca is projected on for the shares, and not for the counts.", "The d shell of Ca is wide enough to take in part of the neighbours' states, so its weight at the Fermi level can be too high."], "values": {"filled_shells": {"Ni 3d": {"electrons_per_atom": 8.9, "centre_eV": -2.27, "lower_mark_eV": -4.3, "upper_mark_eV": -0.8}, "P 3p": {"electrons_per_atom": 4.1, "centre_eV": -4.23, "lower_mark_eV": -6.2, "upper_mark_eV": -1.0}}, "states_at_the_fermi_level_per_eV_per_atom": 0.62, "mean_states_per_eV_per_atom_in_ranges_from_the_fermi_level": {"−1.5 to 0 eV": 0.76, "−0.3 to 0 eV": 0.61, "0 to 0.3 eV": 0.53, "0 to 1.5 eV": 0.38}, "shares_at_the_fermi_level_percent": {"Ni 3d": 53, "P 3p": 28, "Ca 3d": 11, "the rest": 8}, "states_at_the_fermi_level_per_eV_per_atom_of_its_element": {"Ca 3d": 0.32, "Ni 3d": 0.76, "P 3p": 0.48}}, "structure": {"origin_choice": 2, "cell": {"a": 3.732, "b": 11.5, "c": 9.549}, "sites": [["Ca", "2a", 0.25, 0.25, 0.2446], ["Ca", "4e", 0.25, 0.5966, 0.2485], ["Ni", "2b", 0.25, 0.75, 0.0038], ["Ni", "2b", 0.25, 0.75, 0.5228], ["Ni", "4e", 0.25, 0.078, 0.4896], ["Ni", "4e", 0.25, 0.5587, 0.8914], ["P", "2a", 0.25, 0.25, 0.6009], ["P", "4e", 0.25, 0.1234, 0.9889], ["P", "4e", 0.25, 0.5758, 0.6451]], "relaxed_in": "r²SCAN", "starting_structure": "a calculated one from the Alexandria database"}, "ground_state": {"method": "r²SCAN", "program": "our DFT code", "energy_above_hull_meV_per_atom": 54, "magnetic_order": "none"}, "notes_on_the_results": {"notes": ["Within 1.5 eV of the Fermi level the density of states, per eV and atom and averaged over about 0.1 eV, is highest (1.38) at the lower end of that range. Within 1.5 eV of the Fermi level it is lowest (0.24) at +1.30 eV."]}, "run_times": {"this_property": ["Our DFT code, r²SCAN single point with density of states, 2 runs (28 atoms, 120 k-points, 756-point k-mesh for the density of states): 2.4 to 2.5 min each on 16 vCPUs (Intel Xeon).", "Of these, the runs added for the analysis of the shells (methods run: r²SCAN) used 40 vCPU-minutes.", "Of these, the runs added for the analysis of the Fermi level (methods run: r²SCAN) used 39 vCPU-minutes.", "A calculation may also rest on runs that weren't added for it."]}}